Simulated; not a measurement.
{"formula": "Mg2Pt3O8", "space_group": "C2/m", "property": "point defect", "of": {"defect": "interstitial Pt"}, "method": {"name": "HSE06 supercell at one k-point, with the atoms held where r²SCAN left them after a search in PBEsol, and corrected for its size", "program": "VASP 6.6.1, with our DFT code for the band gap and the permittivities, and pydefect 0.10.1 for the correction"}, "notes": ["Charges from +4 to −2 were calculated, in a supercell of 78 atoms whose images lie 9.6 Å apart. There, at one mean-value k-point, away from Γ, VASP relaxed 18 defect structures with PBEsol, and then, with r²SCAN, the best at each charge that the defect held. A relaxation stops, often at its first step in the second functional, once it is predicted to gain under 4 meV more in the first or 8 meV in the second, and that gain is counted. One that runs out of steps may have up to 50 meV left. The size correction (after Kumagai and Oba) uses a static permittivity of 7.3 to 10.3 by axis.", "Where Pt has a partly filled d or f shell, its levels are less sure, since its structures and spins come from semilocal functionals, and a hybrid too can misplace such a shell.", "Each charge's spin was chosen at a k-point that splits degenerate levels, and in PBEsol unless another came close there, so a higher one may be the true one. Only its likeliest places were calculated, so a lower one may have been missed. Only the nearest neighbours are listed, so longer bonds may be left out.", "The remaining notes are on the crystal's structure and ground state.", "In our tests on compounds of Rh, Ir, Pd, Pt or Au with oxygen or a halogen, the gap in r²SCAN was typically 30 to 50% narrower than HSE06's, which may itself be too wide."], "caution": "Some of these results are doubtful; see the notes after them.", "structure": {"cell": {"a": 9.634, "b": 6.03, "c": 5.297, "beta": 100.75}, "sites": [["Mg", "4i", 0.2976, 0, 0.9202], ["Pt", "2a", 0, 0, 0], ["Pt", "4h", 0, 0.2516, 0.5], ["O", "4i", 0.1046, 0, 0.3645], ["O", "4i", 0.3961, 0, 0.6274], ["O", "8j", 0.1224, 0.2276, 0.8574]], "relaxed_in": "r²SCAN", "starting_structure": "a calculated one from the Alexandria database"}, "values": {"host_band_gap_eV": 3.04, "stable_charges": [2, 0, -1, -2], "transition_levels": [{"charges": "+2/0", "above_valence_band_eV": 1.36, "below_conduction_band_eV": 1.68}, {"charges": "0/-1", "above_valence_band_eV": 1.99, "below_conduction_band_eV": 1.05}, {"charges": "-1/-2", "above_valence_band_eV": 2.67, "below_conduction_band_eV": 0.37}]}, "ground_state": {"method": "r²SCAN", "program": "our DFT code", "energy_above_hull_meV_per_atom": 35, "magnetic_order": "none"}, "notes_on_the_results": {"notes": ["VASP then ran HSE06 on five of the defect's structures and on the perfect cell, with the atoms held. Those are the states that were stable in r²SCAN or might become so, with any other spin that lay lowest in PBEsol but that neither of the two could hold, and the hybrid hasn't tested any other charge. The valence-band top is the perfect cell's highest level, moved by r²SCAN's step from its k-point to the true top, and the gap of 3.0 eV is HSE06's by our DFT code. These values leave out spin–orbit coupling, which widens the ground state's gap by 0.04 eV.", "As the Fermi level rises through the gap, the defect's charge goes from +2 to 0, then −1, then −2. (+2/0) lies 1.36 eV above the valence-band top and 1.68 eV below the conduction-band bottom. It takes more than one electron at once (negative U), and there the charge +1 lies 0.18 eV higher. (0/−1) lies 1.99 eV above the valence-band top and 1.05 eV below the conduction-band bottom. (−1/−2) lies 2.67 eV above the valence-band top and 0.37 eV below the conduction-band bottom.", "Counting from the valence-band top, the study from r²SCAN's energies, in the same gap, has (+2/0) at 1.27 eV; (0/−1) at 1.86 eV; (−1/−2) at 2.87 eV.", "At a charge of +2, it has 4 O at 2.05 Å. At a charge of 0, it has 2 O at 1.88 to 1.92 Å. At a charge of −1, with one unpaired electron and 86% of the atoms' spin on three Pt and one O, it has 3 O at 1.90 to 2.14 Å, and one O atom has moved 1.2 Å away from it. At a charge of −2, with two unpaired electrons and 58% of the atoms' spin on two Pt, it has 2 O at 1.91 to 2.01 Å, and one O atom has moved 0.8 Å off its site.", "In r²SCAN another spin lay about as low at a charge of −2. The hybrid may not have been run with that spin, so such a charge may be more stable than it seems here.", "In the study in r²SCAN, the last electron at a charge of −2 is bound hardly more deeply, if at all, than one that traps itself in the perfect crystal, which gains 0.55 eV with its self-interaction avoided. So it may belong or pass to the host, and that charge may not be stable. In such a compound of Pt, HSE06's gap may be too wide as well as too narrow, and the levels' depths err with it.", "The remaining notes are on the crystal's structure and ground state.", "Another structure of this formula, one built by analogy with a form of Ca₂Pt₃O₈, in space group R-3m, lies 8 meV per atom below the crystal."], "on_the_method": {"known_error": "This sort of defect wasn't checked systematically, but donors' levels deeper than 0.1 eV were 0.3 eV from measured ones on average, and anion vacancies' 0.5 eV."}}, "run_times": {"this_property": ["Our DFT code, r²SCAN single point (13 atoms, 72 k-points): 11 s on 4 vCPUs (Intel Xeon).", "Our DFT code, HSE06 single point with band energies (13 atoms, 75 k-points, bands at 6 k-points): 98 s on 16 vCPUs (Intel Xeon).", "Our DFT code, r²SCAN single point with band energies (13 atoms, 135 k-points, bands at 4 k-points): 14 s on 4 vCPUs (Intel Xeon).", "Our DFT code, r²SCAN DFPT Γ-point phonons, permittivity and Born charges with their ground state (13 atoms, 5×5×5 k-mesh, further k-points of its own for the field's response): 51 s on 16 vCPUs (AMD EPYC).", "pydefect, finite-size charge corrections, 24 runs: 2 to 3 s each on 4 vCPUs, summing to 53 s.", "Its runs, timed or not, include those on the perfect crystal, and the semilocal search for the defect's structures."]}}